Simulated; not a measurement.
{"formula": "Y2Pd3GaSi4", "space_group": "P-4m2", "property": "orbital make-up of the electronic states", "method": {"name": "r²SCAN, with Löwdin's projections of the states", "program": "our DFT code", "known_error": "In our tests on 61 crystals, our DFT code and VASP agreed within 0.05 eV on a centre and 1 point on a share nine times in ten, but another choice of orbitals often changes a share by 10 to 60% of itself, and typically moves a centre by 0.1 eV, or by 0.3 for an early metal's d and 0.7 for a metal's p."}, "notes": ["Our DFT code projects the states on free atoms' orbitals, made orthogonal by Löwdin's method, and our own script averages over energy, so counts and shares are approximate.", "A shell's centre is the mean energy of the middle 80% of its filled states, over all its element's atoms, and its marks are the means around their 10% and 90% points. Its count includes its share of the bonds, so a formally empty shell has one too.", "Energies are from the Fermi level, and states are counted down to −12 eV, or −17 for Y 4d, Ga 4s, Ga 4p and Si 3p. A shell may have gaps between its marks, so its centre is a mean and needn't be a level. Weight in a distant band can pull a mark far out, and the centre too.", "Densities of states are of both spins, and are converged to about 5%, except beside narrow peaks and in dips. Those at the Fermi level are averaged over about 0.1 eV, so beside a steep edge they take in its tail.", "The rest of the states lies in shells that aren't named, such as most elements' outer s, or in no orbital, as between the atoms. Most metals' empty p shells aren't projected on, so their neighbours' counts and shares take in part of that weight.", "The d shell of Y is wide enough to take in part of the neighbours' states, so its weight in the filled states and at the Fermi level can be too high."], "values": {"filled_shells": {"Y 4d": {"electrons_per_atom": 2.1, "centre_eV": -2.83, "lower_mark_eV": -7.9, "upper_mark_eV": -0.5}, "Pd 4d": {"electrons_per_atom": 9.2, "centre_eV": -4.42, "lower_mark_eV": -6.2, "upper_mark_eV": -2.3}, "Ga 4s": {"electrons_per_atom": 1.0, "centre_eV": -8.0, "lower_mark_eV": -11.0, "upper_mark_eV": -2.7}, "Ga 4p": {"electrons_per_atom": 2.3, "centre_eV": -4.73, "lower_mark_eV": -9.4, "upper_mark_eV": -1.3}, "Si 3p": {"electrons_per_atom": 2.9, "centre_eV": -3.85, "lower_mark_eV": -7.5, "upper_mark_eV": -0.9}}, "states_at_the_fermi_level_per_eV_per_atom": 0.29, "mean_states_per_eV_per_atom_in_ranges_from_the_fermi_level": {"−1.5 to 0 eV": 0.38, "−0.3 to 0 eV": 0.29, "0 to 0.3 eV": 0.27, "0 to 1.5 eV": 0.26}, "shares_at_the_fermi_level_percent": {"Si 3p": 36, "Y 4d": 30, "Pd 4d": 16, "Ga 4p": 5, "Ga 4s": 1, "the rest": 13}, "states_at_the_fermi_level_per_eV_per_atom_of_its_element": {"Y 4d": 0.43, "Pd 4d": 0.15, "Ga 4s": 0.033, "Ga 4p": 0.13, "Si 3p": 0.26}}, "structure": {"cell": {"a": 4.027, "c": 10.565}, "sites": [["Y", "2g", 0, 0.5, 0.2486], ["Pd", "1a", 0, 0, 0], ["Pd", "2g", 0, 0.5, 0.6309], ["Ga", "1b", 0.5, 0.5, 0], ["Si", "1c", 0.5, 0.5, 0.5], ["Si", "1d", 0, 0, 0.5], ["Si", "2g", 0, 0.5, 0.8566]], "relaxed_in": "r²SCAN", "starting_structure": "a calculated one from the Alexandria database"}, "ground_state": {"method": "r²SCAN", "program": "our DFT code", "energy_above_hull_meV_per_atom": 33, "magnetic_order": "none"}, "notes_on_the_results": {"notes": ["Within 1.5 eV of the Fermi level the density of states, per eV and atom and averaged over about 0.1 eV, is highest (0.54) at −1.35 eV. Within 1.5 eV of the Fermi level it is lowest (0.18) at +1.20 eV."]}, "run_times": {"this_property": ["Our DFT code, r²SCAN single point with density of states (10 atoms, 324 k-points, 1,792-point k-mesh for the density of states): 25 s on 16 vCPUs (AMD EPYC)."]}}